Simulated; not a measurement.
{"formula": "Mg2FeTaO6", "space_group": "R3", "property": "spontaneous polarisation and its reversal", "method": {"name": "r²SCAN+U (U = 2.5 eV on Fe), by the Berry phase along a path from a relaxed non-polar structure, at 0 K", "program": "The DFT code, with our own scripts for that structure, the path, the branch and the barrier", "known_error": "In our tests on 22 ferroelectric phases, the polarisation at 0 K was typically 28% from the one measured at finite temperature and usually too high, by half or more in all five with barriers under 5 meV per atom. At worst it was 6.6 times the measured one in SrBi₂Ta₂O₉ and 3.5 times in Sn₂P₂S₆, or 1.9 and 2.3 times other published values, which we took up only after seeing those misses. No measurement tests the barrier or the field."}, "notes": ["The polarisation is the change from the reference, a non-polar structure halfway to the reversed crystal, on the one branch that the Berry phase follows over 10 points of a path from there to the crystal, which are interpolated and not relaxed. It is the charge that this route carries, and one that moves other atoms, or turns whole molecules, can give another size or the opposite sign.", "The reference was relaxed with its symmetry held, and is given with its own axes, origin and order of sites.", "The shifts of the crystal's sites run from the reference to the crystal, and are measured from the mean of the O atoms.", "The ideal field comes from the path's steepest slope of the energy against the polarisation, with the whole crystal turning over at once. Real crystals switch at far lower fields, by moving the walls between domains, if they don't break down first.", "Of six far references that were found, DFT was given only the two that a learned potential, PET-OMat, chose after relaxing each itself. No value here is the potential's.", "References were sought only in the cell of the crystal's magnetic order. An antipolar order that needs a larger cell wasn't tried, and could lie far lower, even below the crystal.", "The values leave out spin–orbit coupling.", "The remaining notes are on the crystal's structure and ground state.", "In our tests on oxides, the gap in r²SCAN with a U missed measured ones by 0.5 eV on average, and was about as often too wide as too narrow.", "r²SCAN+U can choose the wrong magnetic order, or give one to a crystal that really has none."], "caution": "Some of these results are doubtful; see the notes after them.", "values": {"spontaneous_polarisation_μC_per_cm2": 88.5, "switching_barrier_upper_bound_meV_per_atom": 79.9, "polar_well_depth_upper_bound_meV_per_atom": 47.9, "ideal_switching_field_upper_bound_MV_per_cm": 47.3, "its_components_along_the_axes_μC_per_cm2": {"c": 88.5}, "quanta_between_branches_μC_per_cm2": {"c": 210}, "shifts_along_the_polarisation_Å": {"Mg1": 0.22, "Mg2": 1.42, "Fe": 0.31, "Ta": 0.25, "O1": -0.08, "O2": 0.08}, "reference_band_gap_eV": 2.82, "reference_energy_above_the_crystal_meV_per_atom": 47.9, "reference_structure": {"space_group": "R-3", "cell": {"a": 5.182, "c": 13.937}, "sites": [["Mg", "6c", 0, 0, 0.2936], ["Fe", "3a", 0, 0, 0], ["Ta", "3b", 0, 0, 0.5], ["O", "18f", 0.019, 0.38, 0.2551]]}}, "structure": {"cell": {"a": 5.14, "c": 13.881}, "sites": [["Mg", "3a", 0, 0, 0], ["Mg", "3a", 0, 0, 0.4987], ["Fe", "3a", 0, 0, 0.7129], ["Ta", "3a", 0, 0, 0.2084], ["O", "9b", 0.0373, 0.348, 0.2726], ["O", "9b", 0.042, 0.6832, 0.7746]], "relaxed_in": "r²SCAN+U (U = 2.5 eV on Fe)", "starting_structure": "a calculated one from the Alexandria database"}, "ground_state": {"method": "r²SCAN+U", "program": "dft", "energy_above_hull_meV_per_atom": 29, "magnetic_order": "antiferromagnetic"}, "notes_on_the_results": {"notes": ["The path has a hump, 50% of the way from the crystal to the reference. It may be far smaller or absent on a better path, and another route could be easier. Without the hump, the barrier would be the reference's own height.", "The path has a gap at every point that was calculated.", "Another reference, in space group R32, lies 317 meV per atom above the crystal. Its unrelaxed path's barrier is 317 meV per atom. By that route the polarisation would be 122 μC/cm² along −c, since other atoms end in other places, and so more or less charge is carried across the crystal.", "The search went on to far references, which take a large shear, or a shift of over 1.2 Å for some atom or 0.56 Å as a root mean square. Their paths' values are printed only for comparison, since a real crystal may well not switch by so long a route.", "A far one, in space group R-3m, lies 442 meV per atom above the crystal. Its unrelaxed path's barrier is 442 meV per atom, and it carries 88.5 μC/cm².", "A far one, in space group P-1, lies 430 meV per atom above the crystal. It gives no polarisation, since its moments aren't the crystal's."]}, "run_times": {"this_property": ["r²SCAN+U relaxation, 6 runs (20 atoms, spin-polarised): from 8 s (49 k-points, 2 steps) to 62 s (60 k-points, 15 steps) on 16 vCPUs (AMD EPYC), summing to 2.0 min.", "r²SCAN+U single point, 4 runs (20 atoms, spin-polarised): from 12 s (196 k-points) to 28 s (168 k-points) on 16 vCPUs (AMD EPYC), summing to 67 s.", "r²SCAN+U single point with band energies, 8 runs (20 atoms, spin-polarised): from 14 s (196 k-points, bands at 8 k-points) to 45 s (168 k-points, bands at 169 k-points) on 16 vCPUs (AMD EPYC), summing to 3.0 min.", "r²SCAN+U single point with Berry-phase polarisation, 26 runs (20 atoms, 5×5×5 k-mesh, spin-polarised): 7 to 14 s each on 16 vCPUs (AMD EPYC), summing to 4.7 min.", "r²SCAN+U single point with Berry-phase polarisation, 2 runs (20 atoms, 5×5×5 k-mesh, spin-polarised): 24 to 31 s each on 4 vCPUs (AMD EPYC).", "The learned potential PET-OMat, screening of polarisation-switching paths (20 atoms, 6 paths): 32 s on 4 vCPUs (Intel Xeon).", "Together these used 3.0 vCPU-hours."]}}